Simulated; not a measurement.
{"formula": "DyPt3B", "space_group": "P4mm", "property": "Seebeck coefficient against doping and temperature", "of": {"carriers": "holes"}, "method": {"name": "Boltzmann equation at a constant relaxation time, on r²SCAN's bands with spin–orbit coupling", "program": "VASP 6.6.1 and BoltzTraP2 26.3.1", "known_error": "In our tests on six undoped semimetals at 300 K, it had the wrong sign in four, and missed the measured coefficients by 9 to 177 μV/K. In later tests with our DFT code on ScAs and WSi₂, whose bands overlap by over 1 eV, it had the right signs, and missed their small coefficients by up to 7 μV/K. Our only test on a doped crystal whose bands overlap by over 0.1 eV in r²SCAN was Cu₃SbSe₄, which is really a semiconductor, and there it missed measured coefficients by up to 340 μV/K."}, "notes": ["The bands are VASP's, with its own PAW files, since our DFT code can't give spin–orbit coupling with the PAW files that we made to hold 4f in the core. So their gap without the coupling can differ from the ground state's.", "Each mass is that of one parabolic band with as many holes and the same conductivity or Seebeck coefficient. Those are of the holes alone, and count the undoped crystal's own among them.", "The values without an axis are for grains of all orientations side by side.", "While one sign of carrier conducts, the coefficient depends on how the relaxation time changes with energy, and not on its length. The second set of values has scattering in proportion to the density of states, which in doped crystals missed measurements by more, nearly always falling short, and sometimes had the wrong sign. Among undoped semimetals it had the measured sign in CoSi, NbP, NbAs, TaAs and ScAs, but on r²SCAN's bands not in Fe₂VAl.", "Doping only moves the Fermi level in the static crystal's bands, which is crude at 10²¹ per cm³. Phonon drag and polarons are left out, and whether the crystal can be so doped or so heated isn't calculated.", "The remaining notes are on the crystal's structure and ground state.", "Dy is calculated as trivalent, with its 4f electrons held in the core, so their moment and levels are left out. Its PAW file is pslibrary's, regenerated with an added f projector that was set by agreement with VASP.", "The ground state's values with spin–orbit coupling are our DFT code's without it, plus the changes that VASP finds in r²SCAN, since our DFT code can't add it with our PAW files that hold 4f electrons in the core."], "caution": "Some of these results are doubtful; see the notes after them.", "values": {"net_doping_per_cm3": [1e+18, 1e+19, 1e+20, 1e+21], "seebeck_coefficient_microvolt_per_K": {"300 K": [-1, -1, 0, 2], "600 K": [-1, -1, 0, 4], "900 K": [0, 0, 1, 6]}, "seebeck_coefficient_with_scattering_by_density_of_states_microvolt_per_K": {"300 K": [-5, -5, -5, 0], "600 K": [-4, -4, -4, -5], "900 K": [-4, -4, -4, -8]}, "seebeck_coefficient_by_axis_microvolt_per_K": {"a": {"300 K": [2, 2, 3, 5], "600 K": [3, 3, 4, 8], "900 K": [5, 5, 5, 10]}, "c": {"300 K": [-4, -4, -4, -1], "600 K": [-6, -6, -6, -1], "900 K": [-7, -7, -6, 1]}}, "conductivity_over_relaxation_time_1e18_per_ohm_m_s": {"300 K": [340, 340, 340, 340], "600 K": [340, 340, 340, 340], "900 K": [350, 350, 350, 350]}, "conductivity_over_relaxation_time_by_axis_1e18_per_ohm_m_s": {"a": {"300 K": [300, 300, 300, 320], "600 K": [300, 300, 310, 320], "900 K": [310, 310, 310, 320]}, "c": {"300 K": [410, 410, 410, 390], "600 K": [410, 410, 410, 400], "900 K": [420, 420, 420, 410]}}, "undoped_seebeck_coefficient_microvolt_per_K": {"300 K": -1, "600 K": -1, "900 K": 0}, "undoped_seebeck_coefficient_with_scattering_by_density_of_states_microvolt_per_K": {"300 K": -5, "600 K": -4, "900 K": -4}, "undoped_seebeck_coefficient_by_axis_microvolt_per_K": {"a": {"300 K": 2, "600 K": 3, "900 K": 5}, "c": {"300 K": -4, "600 K": -6, "900 K": -7}}, "undoped_conductivity_over_relaxation_time_1e18_per_ohm_m_s": {"300 K": 340, "600 K": 340, "900 K": 350}, "undoped_conductivity_over_relaxation_time_by_axis_1e18_per_ohm_m_s": {"a": {"300 K": 300, "600 K": 300, "900 K": 310}, "c": {"300 K": 410, "600 K": 410, "900 K": 420}}, "undoped_carriers_of_each_sign_per_cm3": {"300 K": 2.5e+21, "600 K": 2.5e+21, "900 K": 2.6e+21}, "fermi_level_below_the_valence_band_top_eV": {"300 K": [1.23, 1.23, 1.24, 1.33], "600 K": [1.23, 1.23, 1.24, 1.33], "900 K": [1.23, 1.23, 1.24, 1.32]}, "conductivity_mass_in_electron_masses": {"300 K": [0.45, 0.45, 0.45, 0.45], "600 K": [0.44, 0.44, 0.44, 0.45], "900 K": [0.44, 0.44, 0.44, 0.45]}, "seebeck_mass_in_electron_masses": {"300 K": [0.6, 0.6, 0.63, 0.86], "600 K": [0.64, 0.64, 0.66, 0.88], "900 K": [0.69, 0.7, 0.71, 0.89]}, "highest_power_factor_over_relaxation_time_1e10_W_per_m_K2_s": {"300 K": 0.2, "600 K": 0.64, "900 K": 1.3}, "doping_at_that_power_factor_per_cm3": {"300 K": 1e+21, "600 K": 1e+21, "900 K": 1e+21}, "seebeck_coefficient_at_that_power_factor_microvolt_per_K": {"300 K": 2, "600 K": 4, "900 K": 6}, "overlap_of_these_bands_eV": 2.1}, "structure": {"cell": {"a": 3.952, "c": 5.041}, "sites": [["Dy", "1a", 0, 0, 0], ["Pt", "1b", 0.5, 0.5, 0.1229], ["Pt", "2c", 0.5, 0, 0.5233], ["B", "1b", 0.5, 0.5, 0.716]], "relaxed_in": "r²SCAN", "starting_structure": "a calculated one from the Open Quantum Materials Database"}, "ground_state": {"method": "r²SCAN", "program": "our DFT code", "energy_above_hull_meV_per_atom": 0, "magnetic_order_without_4f_moments": "none"}, "notes_on_the_results": {"notes": ["The undoped crystal's own electrons and holes change the coefficient by 10 μV/K or more up to 10²¹ per cm³ at 300 K, up to 10²¹ at 600 K and up to 10²¹ at 900 K, and the second set's often at heavier doping and lower temperature too. Those values, of which some even have their sign reversed, hang on the overlap, and on giving electrons and holes the same relaxation time. r²SCAN can close a real gap. In our DFT code and without spin–orbit coupling, HSE06 gives these bands no gap.", "The bands have an overlap of 2.10 eV, against an overlap of 2.20 eV without spin–orbit coupling. A narrow gap or an overlap can change much with the method, and these results with it. The 4f electrons of Dy are held in the core. That leaves out their moments, which would scatter the carriers, and their levels, which may lie in the gap and trap them.", "Within 0.3 eV of their top, the valence bands have maxima at Z (one valley). Valleys with a barrier of under 15 meV between them count as one.", "BoltzTraP2 interpolated the bands from 813 k-points that symmetry leaves distinct, and misses further points in and around the overlap by about 6 meV.", "If the real crystal has a gap, even HSE06 may leave it too narrow or closed, since the structure was relaxed without one, which can move the bonds that set it.", "The undoped values hang on the overlap, and the coefficient above all on the assumption that electrons and holes have the same relaxation time.", "The highest power factor is sought among the dopings of 10¹⁷ to 10²¹ per cm³ that give the coefficient the carriers' own sign, and leave the Fermi level within 0.5 eV of the overlap. At 300, 600 and 900 K it is still rising at one of those limits. At 300, 600 and 900 K its coefficient is under 100 μV/K in size, so the carriers' own conduction of heat would leave a poor thermoelectric."]}, "run_times": {"this_property": ["VASP, r²SCAN single point, 2 runs (5 atoms): 24 s (64 k-points, light settings) and 63 s (588 k-points) on 4 vCPUs (AMD EPYC).", "VASP, r²SCAN single point with band energies (5 atoms, 588 k-points, bands at 157 k-points): 2.5 min on 4 vCPUs (AMD EPYC).", "VASP, r²SCAN+SOC single point with band energies, 4 runs (5 atoms, 640 k-points): from 11 min (bands at 60 k-points) to 18 min (bands at 252 k-points) on 16 vCPUs (AMD EPYC), summing to 63 min.", "BoltzTraP2, band interpolation and Boltzmann transport (5 atoms, 18 bands, 813 irreducible k-points): 69 s on 4 vCPUs (AMD EPYC).", "BoltzTraP2, band interpolation and search for valleys (5 atoms, 18 bands, 813 irreducible k-points): 48 s on 4 vCPUs (AMD EPYC).", "Together these used 17 vCPU-hours."]}}